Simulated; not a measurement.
{"formula": "SnO2", "space_group": "I4/m", "property": "spin–orbit splittings at the band edges", "method": {"name": "r²SCAN with spin–orbit coupling", "program": "dft", "known_error": "In our tests on 11 semiconductors with no atom heavier than tellurium, r²SCAN's split-off energies were typically 5% under the measured ones (in Carrier and Wei, arXiv:cond-mat/0403409), while its gaps are usually too narrow, and its spin splittings have had only one test against measurement (Sakano et al., arXiv:1205.3005)."}, "notes": ["The bands, and so the gap, were made self-consistent with spin–orbit coupling, with no atom moved.", "The crystal has an inversion, which with time reversal keeps every level twofold, so no band's spins are split.", "Coordinates of k are in the reciprocal axes of the conventional cell.", "The remaining notes are on the crystal's structure and ground state.", "The gap in r²SCAN is typically 20 to 30% too narrow, by our tests."], "structure": {"cell": {"a": 10.655, "c": 3.19}, "sites": [["Sn", "8h", 0.1505, 0.334, 0], ["O", "8h", 0.0412, 0.6599, 0], ["O", "8h", 0.2903, 0.6566, 0]], "relaxed_in": "r²SCAN", "starting_structure": "a calculated one from the Materials Project"}, "values": {"r²SCAN_gap_without_the_coupling_eV": 2.62, "r²SCAN_gap_with_the_coupling_eV": 2.62, "valence_top_at": "near k = (0.99, 0, 0.03)", "conduction_bottom_at": "Γ", "valence_spin_splitting_meV": 0, "valence_spin_splitting_coefficient_α_eV_Å": 0, "conduction_spin_splitting_meV": 0, "conduction_spin_splitting_coefficient_α_eV_Å": 0}, "measured": ["Measured on SnO2 (phase not stated): band gap 3.6 eV (macroscopic bulk).", "Measured on SnO2 (rutile, P42/mnm): band gap 3.8 eV (powder, UV-vis-NIR diffuse reflectance).", "Measured on SnO2 (tetragonal): band gap 3.6 eV (bulk value)."], "ground_state": {"method": "r²SCAN", "program": "dft", "energy_above_hull_meV_per_atom": 107, "magnetic_order": "none"}, "notes_on_the_results": {"notes": ["Without the coupling, neither edge is a threefold level that lies clear of the other bands, so no split-off energy is given.", "The remaining notes are on the crystal's structure and ground state.", "The crystal lies 107 meV per atom above another structure of this formula, one from the Materials Project in space group P4_2/mnm."]}, "run_times": {"this_property": ["r²SCAN+SOC single point with band energies (12 atoms, 81 k-points, with a search for the band edges over many further k-points): 6 s on 16 vCPUs (AMD EPYC)."]}}